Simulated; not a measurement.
{"formula": "BiAlIrO6", "space_group": "P-31c", "property": "altermagnetism and spin splitting", "method": {"name": "r²SCAN", "program": "dft", "known_error": "Its classing of a given order agreed with a second analysis for all 137 antiferromagnets in our tests, so it is as sure as the calculated order and structure."}, "notes": ["These values belong to the calculated collinear order, which may well not be the real one, and another order would have others.", "The values leave out spin–orbit coupling.", "The remaining notes are on the crystal's structure and ground state.", "The magnetic orders were compared without spin–orbit coupling, which is strong on Ir, and can change which is lowest.", "r²SCAN can choose the wrong magnetic order, or give one to a crystal that really has none."], "caution": "The crystal's structure or ground state is in some doubt; see the notes after the results.", "values": {"is_altermagnet": false, "largest_spin_moment_within_a_sphere_μB": 1.01}, "structure": {"cell": {"a": 5.059, "c": 9.834}, "sites": [["Bi", "2b", 0, 0, 0], ["Al", "2c", "1/3", "2/3", 0.25], ["Ir", "2d", "2/3", "1/3", 0.25], ["O", "12i", 0.0043, 0.3724, 0.1434]], "relaxed_in": "r²SCAN", "starting_structure": "a calculated one from the Alexandria database"}, "ground_state": {"method": "r²SCAN", "program": "dft", "energy_above_hull_meV_per_atom": 24, "magnetic_order": "antiferromagnetic"}, "notes_on_the_results": {"notes": ["In the calculated order, spins are opposed in 2/3 of the Ir–Ir pairs at 5.06 Å and in 1/3 at 5.72 Å. The real crystal's pattern can be another.", "It isn't an altermagnet, since a translation takes one spin's atoms to the other's, which makes the two spins' bands the same at every k-point. None of the orders that were searched is one.", "The remaining notes are on the crystal's structure and ground state.", "Without a U, the gap in r²SCAN of a compound with moments on an open d shell can be several times too narrow."]}}